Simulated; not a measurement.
{"formula": "Rb3Tl3HgF8", "space_group": "R-3m", "property": "orbital make-up of the electronic states", "method": {"name": "r²SCAN, with Löwdin's projections of the states", "program": "our DFT code", "known_error": "In our tests on 61 crystals, our DFT code and VASP agreed within 0.05 eV on a centre and 1 point on a share nine times in ten, but another choice of orbitals often changes a share by 10 to 60% of itself, and typically moves a centre by 0.1 eV, or by 0.3 for an early metal's d and 0.7 for a metal's p."}, "notes": ["Our DFT code projects the states on free atoms' orbitals, made orthogonal by Löwdin's method, and our own script averages over energy, so counts and shares are approximate.", "A shell's centre is the mean energy of the middle 80% of its filled states, over all its element's atoms, and its marks are the means around their 10% and 90% points. Its count includes its share of the bonds, so a formally empty shell has one too.", "What a shell has below the lowest energy that is counted, as in the 2s bands of N, O and F, is left out, so its count can be short.", "Energies are from the valence-band top, and states are counted down to −12 eV, or −17 for Rb 4p, Tl 6s and Hg 5d. A shell may have gaps between its marks, so its centre is a mean and needn't be a level. Weight in a distant band can pull a mark far out, and the centre too.", "The shares of the highest filled and the lowest empty state are means over any states that are degenerate with them. Those within 0.3 eV can differ, since a flatter band nearby can outweigh that state.", "These states are calculated without spin–orbit coupling, which would split Hg 5d, Rb 4p and Tl 6p.", "The remaining notes are on the crystal's structure and ground state.", "Without spin–orbit coupling, the gap in r²SCAN of a halide of Tl or Pb is typically about 10% too narrow."], "caution": "Some of these results are doubtful; see the notes after them.", "values": {"filled_shells": {"Rb 4p": {"electrons_per_atom": 6.0, "centre_eV": -8.6, "lower_mark_eV": -8.9, "upper_mark_eV": -8.4}, "Tl 6s": {"electrons_per_atom": 1.8, "centre_eV": -2.37, "lower_mark_eV": -4.4, "upper_mark_eV": -0.1}, "Tl 6p": {"electrons_per_atom": 0.5, "centre_eV": -2.61, "lower_mark_eV": -5.6, "upper_mark_eV": -1.5}, "Hg 5d": {"electrons_per_atom": 9.9, "centre_eV": -4.19, "lower_mark_eV": -4.9, "upper_mark_eV": -1.2}, "F 2p": {"electrons_per_atom": 5.7, "centre_eV": -2.13, "lower_mark_eV": -3.8, "upper_mark_eV": -0.9}}, "shares_within_0.3_eV_of_the_valence_band_top_percent": {"F 2p": 54, "Tl 6s": 42, "Hg 5d": 2, "Tl 6p": 1, "the rest": 2}, "shares_within_0.3_eV_of_the_conduction_band_bottom_percent": {"Tl 6p": 22, "F 2p": 22, "Tl 6s": 1, "the rest": 55}, "shares_of_the_highest_filled_state_percent": {"F 2p": 54, "Tl 6s": 42, "Hg 5d": 2, "the rest": 1}, "shares_of_the_lowest_empty_state_percent": {"Tl 6p": 25, "F 2p": 20, "the rest": 55}}, "structure": {"cell": {"a": 7.855, "c": 19.058}, "sites": [["Rb", "9d", 0.5, 0, 0.5], ["Tl", "9e", 0.5, 0, 0], ["Hg", "3b", 0, 0, 0.5], ["F", "6c", 0, 0, 0.2499], ["F", "18h", 0.1399, 0.8601, 0.571]], "relaxed_in": "r²SCAN", "starting_structure": "a calculated one from the Alexandria database"}, "ground_state": {"method": "r²SCAN", "program": "our DFT code", "energy_above_hull_meV_per_atom": 59, "magnetic_order": "none"}, "notes_on_the_results": {"notes": ["The highest energy at which Rb 4p holds most of the states is −8.35 eV, and the next band begins 3.40 eV above that.", "The rest of the states lies in shells that aren't named, such as most elements' outer s, or in no orbital, as between the atoms. At the conduction-band bottom it is so large that the named shells are a poor description. Most metals' empty p shells aren't projected on, so their neighbours' counts and shares take in part of that weight."]}, "run_times": {"this_property": ["Our DFT code, r²SCAN single point with density of states (15 atoms, 4×4×4 k-mesh, 9×9×9 k-mesh for the density of states): 16 s on 16 vCPUs (Intel Xeon)."]}}